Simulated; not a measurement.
{"material": "amorphous Si₇₉Ti₁₆Mg₅ oxide", "nominal_atomic_percent": {"Mg": 1.69, "O": 66.1, "Si": 26.78, "Ti": 5.42}, "how_its_cells_were_made": "The learned potential PET-MAD-S 1.6 cooled 6 melts of about 101 atoms (starting temperature 4100 to 4500 K) at 90 to 99 K/ps, with its pressure corrected to DFT's, to 45% of their starting temperature, and then to 300 K in a few ps. VASP, in r²SCAN+rVV10 without spin, then relaxed each glass's atoms and volume at 0 K. Springs kept the hot anions from pairing. So fast a quench leaves more disorder than a real glass has, and the composition may really crystallise or unmix.", "cell": "Number 1 of 6. One cell's values scatter about the glass's.", "atoms_in_the_cell": {"Mg": 2, "O": 66, "Si": 27, "Ti": 5}, "structure": {"method": "A learned potential's quench, last relaxed in r²SCAN+rVV10 by our DFT code.", "cubic_cell_side_angstrom": 11.466, "positions_angstrom": {"Mg": [[9.12, 3.86, 7.34], [10.75, 7.32, 2.14]], "O": [[10.41, 5.35, 2.74], [1.09, 1.7, 2.53], [0.78, 3.23, 4.55], [4.78, 3.82, 1.9], [10.32, 7.66, 6.16], [1.66, 10.64, 2.13], [2.68, 7.99, 8.09], [10.63, 4.14, 6.1], [6.8, 10.7, 3.43], [8.1, 9.31, 0.48], [8.83, 0.11, 10.85], [5.41, 6.55, 5.84], [8.39, 3.61, 2.81], [5.52, 8.8, 4.66], [11.09, 8.41, 3.69], [3.77, 10.45, 0.57], [9.86, 2.46, 8.4], [9.48, 2.48, 0.54], [1.29, 8.61, 5.88], [6.86, 7.05, 0.17], [2.29, 4.05, 2.7], [0.62, 6.28, 4.83], [1.58, 1.72, 8.83], [4.04, 3.64, 9.15], [10.94, 0.32, 1.02], [5.81, 8.99, 7.19], [8.65, 0.72, 6.78], [8.57, 7.26, 2.15], [7.07, 7.52, 8.76], [2.08, 10.5, 7.65], [5.09, 3.98, 5.21], [9.2, 5.81, 4.76], [8.2, 5.5, 9.83], [10.55, 11.24, 8.23], [9.68, 9.33, 9.86], [2.62, 7.73, 10.74], [0.7, 10.52, 10.09], [4.79, 8.7, 9.58], [2.86, 8.29, 1.83], [3.22, 2.01, 4.15], [3.19, 5.85, 1.05], [4.13, 6.2, 9.22], [5.83, 4.85, 10.76], [6.88, 2.71, 0.69], [8.15, 4.92, 0.83], [6.22, 5.03, 8.21], [6.73, 5.61, 3.73], [8.38, 0.58, 1.87], [7.1, 9.98, 9.52], [2.01, 0.91, 0.21], [7.82, 3.19, 6.18], [6.16, 8.56, 2.13], [8.61, 5.88, 7.3], [7.7, 7.82, 5.79], [11.26, 1.53, 6.42], [0.7, 7.01, 0.96], [3.77, 1.93, 6.9], [3.68, 0.28, 9.82], [4.18, 10.2, 3.05], [6.03, 1.64, 2.84], [8.25, 1.27, 4.32], [4.15, 5.76, 3.55], [0.16, 8.79, 8.24], [4.56, 1.54, 0.59], [1.59, 3.64, 6.99], [6.11, 1.21, 5.7]], "Si": [[5.02, 4.89, 9.34], [3.08, 9.86, 1.92], [7.47, 6.01, 8.47], [5.66, 9.59, 3.29], [1.57, 8.96, 7.44], [3.58, 0.45, 11.42], [7.44, 8.07, 1.28], [6.17, 8.87, 8.77], [5.35, 5.47, 4.61], [7.71, 1.66, 5.81], [3.53, 7.67, 9.43], [8.38, 10.05, 10.53], [6.09, 8.04, 5.91], [7.22, 5.58, 11.13], [8.96, 6.85, 5.99], [8.28, 3.31, 1.22], [1.02, 0.5, 1.46], [5.51, 2.44, 1.51], [1.94, 2.69, 3.47], [7.37, 0.7, 3.13], [3.61, 4.91, 2.27], [0.1, 7.87, 5.07], [10.04, 1.14, 7.53], [10.96, 9.96, 9.12], [2.25, 7.19, 0.78], [0.34, 3.02, 6.17], [9.45, 0.85, 0.69]], "Ti": [[11.05, 4.96, 4.36], [1.97, 0.01, 9.17], [4.66, 2.23, 5.37], [2.78, 2.82, 8.08], [8.4, 5.47, 3.02]]}}, "density": {"method": "The volume that VASP's r²SCAN+rVV10 gave after the learned potential's quench.", "known_error": "It was 4% from the measured density (root mean square) in 45 oxide glasses and dense films.", "g_per_cm3": 2.32}, "thermal_conductivity": {"method": "Calculated by the harmonic theory of Allen and Feldman, in r²SCAN+rVV10 without spin, by our plane-wave PAW DFT code. That relaxed the cell's atoms again at its volume, to 0.003 eV/Å, and found its force constants by perturbation theory, at 500 eV and Γ. They were interpolated to 4×4×4 wavevectors, with the long-ranged forces of the Born charges. A mode's diffusivity sums its couplings to the others by the heat flux, and we gave that sum's delta function a Gaussian's standard deviation of 1.5 meV, which is four spacings of the lower half of the modes. The modes have Bose–Einstein statistics, and the structure is frozen at every temperature. Anharmonicity, the long free paths of sound waves, any electrons' heat and a film's interfaces are left out.", "known_error": "It usually reads low, and it failed its check on films. For about 55 bulk oxide glasses at room temperature, it gave a median 0.8 of the measured value, and 0.65 to 1.1 for eight in ten. About a quarter of those were measured as diffusivities, which we multiplied by our own heat capacities. For 19 oxide and nitride films the median was 0.8 too, but that range was 0.5 to 1.6, and it predicted the changes between one laboratory's films no better than assuming none. In–Zn and In–Ga–Zn oxides read 0.45 to 0.75, and no oxide of Hf or Zr could be checked. Other temperatures are nearly unchecked, and the cold values can be much lower still, as Si₃N₄'s was at 100 K.", "at_300_k_w_per_m_k": 0.815, "along_x_y_and_z_at_300_k_w_per_m_k": [0.896, 0.79, 0.759], "by_temperature_w_per_m_k": {"100 K": 0.42, "150 K": 0.573, "200 K": 0.679, "250 K": 0.757, "300 K": 0.815, "400 K": 0.896, "500 K": 0.947, "600 K": 0.98}}, "dielectric_response": {"method": "Perturbation theory in r²SCAN+rVV10 by our DFT code, on a shifted 2×2×2 mesh, with the ions' part from the harmonic modes at Γ. One soft mode can dominate that part in a cell.", "known_error": "These weren't themselves checked against measurements. In 356 oxide cells both constants were a median 2% above those of a method in VASP, whose static constant erred by about 25% against measured oxides. That one was 1.6 to 1.8 times too high for five of nine films with much La or Zr, and only 0.4 to 0.6 of the four highest measured constants, those of Nb₂O₅, SrTa₂O₆, LaLuO₃ and a bismuth borate.", "electronic_dielectric_constant": 2.37, "static_dielectric_constant": 4.66, "mean_born_charges_e": {"Mg": 1.88, "O": -1.68, "Si": 3.28, "Ti": 3.79}}, "run_times": ["r²SCAN+rVV10 relaxation, perturbation theory with a field and Allen–Feldman sums in our DFT code (100 atoms): 453 s on 16 vCPUs (AMD EPYC)."]}